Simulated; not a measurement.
{"formula": "ZrSe2", "space_group": "P6_3/mmc", "property": "effective masses", "method": {"name": "r²SCAN+rVV10 without spin–orbit coupling or phonons, as the bare bands' conductivity masses, averaged over each edge's carriers at 300 K", "program": "The DFT code and BoltzTraP2 26.3.1"}, "notes": ["A carrier's mass is the harmonic mean over directions.", "The distance to the next band is the least at one k-point, among the states within 0.1 eV of the edge.", "Coordinates of k are in the reciprocal axes of the conventional cell."], "caution": "Some of these results are doubtful; see the notes after them.", "values": {"electron_mass_mₑ": 2.1, "electron_masses_by_direction_mₑ": {"in the ab plane": 1.6, "along c": 5.7}, "electron_density_of_states_mass_mₑ": 6.4, "effective_density_of_conduction_states_at_300_K_per_cm3": 4e+20, "conduction_bottom_at": "near k = (0.4, 0, 0)", "distance_to_the_next_conduction_band_eV": 0.0, "hole_mass_mₑ": 0.42, "hole_masses_by_direction_mₑ": {"in the ab plane": 1.9, "along c": 0.16}, "hole_density_of_states_mass_mₑ": 0.95, "effective_density_of_valence_states_at_300_K_per_cm3": 2.3e+19, "valence_top_at": "Γ", "distance_to_the_next_valence_band_eV": 0.02}, "structure": {"cell": {"a": 3.737, "c": 25.213}, "sites": [["Zr", "2a", 0, 0, 0], ["Zr", "2b", 0, 0, 0.25], ["Se", "4f", "1/3", "2/3", 0.0631], ["Se", "4f", "1/3", "2/3", 0.684]], "relaxed_in": "r²SCAN+rVV10", "starting_structure": "a calculated one from the Alexandria database"}, "ground_state": {"method": "r²SCAN+rVV10", "program": "dft", "energy_above_hull_meV_per_atom": 86, "magnetic_order": "none"}, "notes_on_the_results": {"notes": ["The gap of these bands, 0.17 eV, is well under HSE06's with spin–orbit coupling, 0.47, so a light band's mass is probably too light.", "The remaining notes are on the crystal's structure and ground state.", "The crystal lies 86 meV per atom above another structure of this formula, one from the Materials Project in space group P-3m1.", "In r²SCAN+rVV10, a gap as narrow as this crystal's is often half the real one, or less."], "on_the_method": {"known_error": "These bands' gap is far from HSE06's, which our tests don't cover, and a light band's mass can then be off by a factor of two or more."}}, "run_times": {"this_property": ["r²SCAN+rVV10 single point with band energies, 6 runs (12 atoms, 162 k-points): from 7 s (bands at 32 k-points) to 21 s (bands at 320 k-points) on 16 vCPUs, summing to 78 s.", "BoltzTraP2, band interpolation and Boltzmann transport (12 atoms, 10 bands, 493 irreducible k-points): 21 s on 4 vCPUs (Intel Xeon).", "Together these used 22 vCPU-minutes."]}}